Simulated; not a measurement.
{"material": "amorphous SiO₂/largely crystalline HfO₂ with an oxide layer of 75% V and 25% Be", "family": "dipole layers between amorphous silica and largely crystalline hafnia", "design": {"dopant": "Be", "codopant": "V", "share": 75}, "added_cations_1e14_per_cm2": {"Be": 1.81, "V": 5.44}, "method": "Learned potentials made this structure. NEP89 quenched the two films, and PET-MAD relaxed them, and then, with every mass set to 25 u, melted the middle of the stack at 5000 K, held it at 3200 K for 4.5 ps, cooled it to 1400 K in 9 ps and then to 100 K, and relaxed it. r²SCAN at 500 eV (PAW, Γ point, dipole correction) then relaxed it for up to 12 steps, towards 0.12 eV/Å. Atoms tagged 0 stayed where the potentials put them, and those tagged 2 moved as one body. The undoped stacks' and crystalline oxides' values were calculated beforehand in the DFT code, with the same PAW files. A threshold shift is the vacuum step of a blank, which is the same stack with a layer of HfO₂, less this stack's.", "check_against_measurements": "This method missed its check: for six elements, differences between mean shifts were 0.32 V off, where 0.25 was allowed and predicting no change gives 0.44. That supports a large change's direction, and not its size. The other quantities are unchecked. No measured shift was compared for Be. No measured shift was compared for V.", "limits": "There is no silicon channel, gate metal or fixed charge, and the layer was put at the interface by hand. The potentials have no explicit long-range electrostatics. PET-MAD's energies favour large dipoles more than r²SCAN's do, so it probably exaggerates differences between layers. The slab's free faces can set its gap. The melt's height is fixed by an assumed volume for each oxide, which the added thickness mostly repeats.", "note": "This is one small glass. Its step scatters from glass to glass by 0.6 to 1.2 V, depending on the layer, so only the mean of many is a prediction. A state's shares are as the DFT code divides it among the atoms, and another division would give other shares.", "zero_of_the_shifts": "The blank only adds HfO₂ to HfO₂, which should shift nothing, yet its vacuum step lies 0.26 ± 0.05 V from that of the stack with no layer, for an unknown cause. So the zero of these shifts is unsure by about that much, and those from the blank were mostly more negative than the measured ones.", "threshold_shift_of_all_cells_V": {"mean": 0.0, "standard_error": 0.072, "cells": 127, "mean_from_the_stack_with_no_layer": 0.265}, "r2SCAN": {"vacuum_step_hafnia_less_silica_eV": -1.207, "slab_gap_eV": 2.647, "highest_filled_state_shares": {"Si": 0.01, "O": 0.95, "Hf": 0.01, "V": 0.03, "Be": 0.0}, "lowest_empty_state_shares": {"Si": 0.0, "O": 0.28, "Hf": 0.02, "V": 0.7, "Be": 0.0}, "threshold_shift_V": -0.572, "largest_force_left_eV_per_angstrom": 0.096, "dopants": {"Be": {"effective_coordination_number": 3.22, "oxygen_bond_angstrom": 1.585, "share_of_its_oxygens_on_Si": 0.14, "share_of_its_oxygens_on_Hf": 0.14}, "V": {"effective_coordination_number": 3.65, "oxygen_bond_angstrom": 1.71, "share_of_its_oxygens_on_Si": 0.14, "share_of_its_oxygens_on_Hf": 0.52}}, "Si_O_Si_bridges": 47, "oxygens_on_one_Si": 3, "O_O_bonds": 0}, "structure_from_the_learned_potentials": {"cell_angstrom": [10.5, 10.5, 30.0], "elements": "Si O O Si O O O O O O O O O O Si O O O O Si O Si O Si O O O Si O O Si O Si Si O O O O O Si O O Si Si Si Si Si O O O O O O Si Si O O O Si Si Si Si O O O O O O Si Si O O O O O Hf O O Hf Hf O O O Hf Hf O Hf O Hf O O Hf O O O O O O O O O O Hf Hf O Hf O Hf Hf Hf O O Hf O O O O O O O O Hf O O O O O O Hf O O Hf O Hf Hf O Hf O Hf Hf Hf O O O V V V O O O O O O V O V O O O V Be O O Be O O O O O", "tags": "0110000011001011011111110101001001100110111010111110011011000011000001101222211212122212221112222212212111211111211122111211212112221111222121221111111111111111111111111", "positions_angstrom": [[5.218, 5.362, 8.261], [1.16, 6.456, 12.221], [8.096, 3.763, 9.588], [4.324, 3.213, 6.372], [1.137, 1.319, 6.188], [6.629, 0.207, 6.391], [0.399, 10.289, 8.342], [4.559, 6.758, 7.702], [2.034, 4.929, 10.152], [1.28, 2.586, 14.818], [2.836, 3.386, 5.73], [2.194, 7.564, 6.918], [0.769, 8.102, 10.232], [7.838, 1.337, 8.508], [1.653, 3.425, 9.561], [9.779, 5.792, 10.332], [4.456, 1.588, 6.501], [9.011, 9.303, 9.947], [5.379, 8.824, 10.431], [8.64, 1.347, 12.717], [5.282, 5.469, 9.864], [4.384, 9.825, 9.678], [3.558, 0.143, 10.783], [5.946, 2.668, 11.996], [0.028, 6.51, 5.77], [9.569, 10.263, 12.454], [10.154, 7.907, 7.923], [10.492, 6.98, 11.127], [5.563, 3.87, 5.496], [4.366, 4.037, 7.795], [1.01, 2.526, 13.222], [4.326, 9.26, 6.55], [7.028, 4.199, 6.198], [9.465, 4.565, 9.314], [9.346, 7.698, 11.98], [3.38, 8.829, 8.914], [7.637, 2.713, 6.406], [2.613, 2.479, 10.411], [5.893, 4.28, 12.141], [1.472, 2.885, 6.467], [3.673, 5.639, 12.035], [4.961, 5.583, 16.223], [5.853, 8.49, 11.921], [0.607, 7.782, 6.6], [2.177, 5.161, 11.764], [0.201, 0.11, 6.721], [8.784, 9.166, 11.549], [5.969, 6.884, 12.027], [9.936, 2.344, 12.995], [7.163, 2.164, 12.906], [4.461, 2.084, 12.344], [1.792, 2.91, 8.058], [9.182, 0.542, 6.41], [5.215, 5.566, 11.484], [7.726, 2.179, 9.877], [9.522, 5.233, 7.819], [6.195, 2.26, 10.432], [1.944, 1.336, 12.608], [10.381, 8.952, 9.155], [7.81, 1.194, 6.906], [5.103, 0.162, 6.942], [3.623, 8.076, 7.489], [0.046, 3.414, 9.71], [8.593, 1.446, 11.014], [5.194, 0.178, 8.55], [0.514, 9.245, 5.886], [6.644, 5.122, 7.493], [0.252, 3.848, 5.994], [9.777, 5.136, 6.232], [3.171, 1.493, 11.56], [1.59, 3.936, 12.608], [8.309, 4.967, 5.51], [0.289, 9.886, 20.77], [5.568, 8.436, 22.679], [5.569, 5.717, 22.495], [2.071, 6.972, 24.076], [2.07, 5.718, 22.495], [9.206, 2.1, 16.078], [8.84, 5.916, 20.413], [5.566, 1.716, 24.068], [7.078, 1.826, 20.342], [3.816, 0.423, 24.433], [3.756, 9.73, 20.893], [7.317, 9.554, 22.965], [0.318, 4.309, 22.982], [2.065, 3.191, 22.686], [3.744, 8.54, 19.115], [7.314, 2.863, 24.502], [9.064, 1.716, 24.071], [9.067, 3.194, 22.689], [8.339, 0.539, 14.199], [0.249, 3.573, 19.05], [5.471, 9.624, 18.976], [7.316, 8.118, 24.498], [2.061, 0.468, 22.481], [9.071, 5.722, 22.501], [9.064, 0.469, 22.482], [2.069, 8.438, 22.678], [6.838, 1.641, 17.575], [0.315, 2.863, 24.504], [5.566, 0.465, 22.481], [9.079, 10.02, 18.815], [3.817, 4.306, 22.975], [2.176, 0.722, 20.38], [0.236, 4.834, 20.794], [5.557, 5.737, 20.357], [3.819, 8.12, 24.497], [2.249, 5.694, 20.359], [7.718, 0.513, 16.229], [9.112, 0.786, 20.347], [0.983, 2.12, 17.578], [3.264, 7.495, 17.382], [5.568, 6.97, 24.077], [1.947, 4.54, 18.843], [3.907, 4.572, 20.915], [7.404, 9.824, 20.782], [7.314, 0.422, 24.438], [3.821, 5.675, 24.45], [3.877, 1.68, 20.055], [9.254, 7.501, 19.19], [5.795, 7.076, 18.39], [3.818, 9.554, 22.961], [0.604, 1.987, 20.372], [7.744, 6.594, 16.647], [7.318, 5.675, 24.455], [4.87, 9.122, 13.042], [9.068, 8.441, 22.687], [1.527, 7.447, 19.691], [7.422, 8.638, 19.064], [5.568, 3.19, 22.683], [0.326, 5.675, 24.458], [2.064, 1.716, 24.069], [8.908, 5.093, 14.76], [5.479, 0.597, 20.391], [7.353, 3.12, 18.793], [8.909, 4.723, 18.81], [0.319, 9.556, 22.963], [0.313, 0.421, 24.438], [9.07, 6.973, 24.083], [0.332, 8.803, 18.897], [7.317, 4.308, 22.98], [0.831, 8.286, 16.938], [3.815, 2.864, 24.498], [0.322, 8.119, 24.497], [6.102, 5.708, 17.284], [2.273, 7.952, 16.106], [0.233, 2.711, 16.228], [7.147, 7.09, 20.505], [2.067, 6.766, 14.88], [7.306, 4.529, 20.838], [10.402, 4.36, 16.826], [7.264, 9.246, 12.024], [3.96, 7.005, 20.327], [9.575, 9.486, 14.422], [5.836, 0.149, 15.281], [8.724, 5.097, 16.323], [7.446, 9.159, 17.033], [5.772, 4.543, 18.676], [0.553, 8.627, 13.991], [4.946, 9.311, 14.816], [1.203, 7.297, 13.728], [5.825, 8.028, 15.347], [7.335, 4.157, 16.73], [7.404, 8.029, 15.915], [9.136, 2.237, 18.944], [3.277, 9.295, 15.444], [8.381, 8.34, 14.673], [9.774, 10.121, 15.938], [2.177, 9.911, 18.816]]}, "structure_after_r2SCAN": {"cell_angstrom": [10.5, 10.5, 30.0], "elements": "Si O O Si O O O O O O O O O O Si O O O O Si O Si O Si O O O Si O O Si O Si Si O O O O O Si O O Si Si Si Si Si O O O O O O Si Si O O O Si Si Si Si O O O O O O Si Si O O O O O Hf O O Hf Hf O O O Hf Hf O Hf O Hf O O Hf O O O O O O O O O O Hf Hf O Hf O Hf Hf Hf O O Hf O O O O O O O O Hf O O O O O O Hf O O Hf O Hf Hf O Hf O Hf Hf Hf O O O V V V O O O O O O V O V O O O V Be O O Be O O O O O", "tags": "0110000011001011011111110101001001100110111010111110011011000011000001101222211212122212221112222212212111211111211122111211212112221111222121221111111111111111111111111", "positions_angstrom": [[5.218, 5.362, 8.261], [1.277, 6.52, 12.205], [8.15, 3.781, 9.592], [4.324, 3.213, 6.372], [1.137, 1.319, 6.188], [6.629, 0.207, 6.391], [0.399, 10.289, 8.342], [4.559, 6.758, 7.702], [2.106, 4.986, 10.103], [1.46, 2.666, 14.769], [2.836, 3.386, 5.73], [2.194, 7.564, 6.918], [0.807, 8.14, 10.223], [7.838, 1.337, 8.508], [1.714, 3.467, 9.552], [9.85, 5.833, 10.334], [4.456, 1.588, 6.501], [9.017, 9.288, 9.953], [5.394, 8.856, 10.459], [8.748, 1.388, 12.704], [5.328, 5.466, 9.861], [4.389, 9.826, 9.679], [3.566, 0.165, 10.767], [6.015, 2.666, 12.002], [0.028, 6.51, 5.77], [9.635, 10.299, 12.417], [10.154, 7.907, 7.923], [10.569, 7.011, 11.144], [5.563, 3.87, 5.496], [4.366, 4.037, 7.795], [1.1, 2.591, 13.189], [4.326, 9.26, 6.55], [7.028, 4.199, 6.198], [9.514, 4.594, 9.329], [9.426, 7.719, 12.006], [3.38, 8.829, 8.914], [7.637, 2.713, 6.406], [2.718, 2.55, 10.387], [5.975, 4.282, 12.14], [1.472, 2.885, 6.467], [3.752, 5.649, 12.021], [5.296, 5.63, 16.278], [5.916, 8.509, 11.932], [0.607, 7.782, 6.6], [2.253, 5.214, 11.718], [0.201, 0.11, 6.721], [8.846, 9.172, 11.563], [6.034, 6.9, 12.014], [10.028, 2.408, 12.978], [7.232, 2.128, 12.9], [4.526, 2.088, 12.337], [1.792, 2.91, 8.058], [9.182, 0.542, 6.41], [5.294, 5.568, 11.482], [7.78, 2.197, 9.871], [9.522, 5.233, 7.819], [6.256, 2.262, 10.438], [1.989, 1.383, 12.558], [10.381, 8.952, 9.155], [7.81, 1.194, 6.906], [5.103, 0.162, 6.942], [3.623, 8.076, 7.489], [0.109, 3.461, 9.737], [8.68, 1.494, 10.999], [5.194, 0.178, 8.55], [0.514, 9.245, 5.886], [6.644, 5.122, 7.493], [0.252, 3.848, 5.994], [9.777, 5.136, 6.232], [3.232, 1.532, 11.534], [1.644, 3.994, 12.547], [8.309, 4.967, 5.51], [0.649, 10.01, 20.799], [5.932, 8.559, 22.72], [5.934, 5.84, 22.536], [2.436, 7.094, 24.118], [2.435, 5.841, 22.536], [9.514, 2.164, 16.153], [9.202, 6.012, 20.45], [5.93, 1.839, 24.109], [7.434, 1.914, 20.391], [4.181, 0.546, 24.474], [4.099, 9.84, 20.929], [7.682, 9.677, 23.006], [0.683, 4.432, 23.024], [2.43, 3.314, 22.727], [4.035, 8.65, 19.147], [7.679, 2.986, 24.544], [9.429, 1.839, 24.112], [9.432, 3.317, 22.731], [8.56, 0.626, 14.239], [0.618, 3.702, 19.08], [5.822, 9.678, 19.038], [7.682, 8.241, 24.54], [2.426, 0.59, 22.523], [9.436, 5.845, 22.542], [9.429, 0.592, 22.523], [2.434, 8.561, 22.72], [7.186, 1.689, 17.664], [0.68, 2.986, 24.545], [5.931, 0.588, 22.522], [9.426, 10.142, 18.824], [4.182, 4.429, 23.016], [2.55, 0.856, 20.421], [0.607, 4.969, 20.826], [5.923, 5.816, 20.39], [4.184, 8.242, 24.539], [2.621, 5.836, 20.392], [8.019, 0.575, 16.286], [9.458, 0.882, 20.38], [1.347, 2.245, 17.602], [3.624, 7.576, 17.393], [5.933, 7.093, 24.119], [2.284, 4.722, 18.851], [4.254, 4.694, 20.947], [7.779, 9.919, 20.819], [7.679, 0.544, 24.479], [4.186, 5.798, 24.491], [4.26, 1.787, 20.113], [9.661, 7.625, 19.293], [6.209, 7.142, 18.374], [4.183, 9.677, 23.002], [0.996, 2.132, 20.404], [8.078, 6.635, 16.617], [7.683, 5.798, 24.496], [5.009, 9.166, 13.103], [9.433, 8.564, 22.728], [1.99, 7.636, 19.692], [7.77, 8.71, 19.11], [5.933, 3.313, 22.724], [0.69, 5.798, 24.499], [2.429, 1.839, 24.111], [9.187, 5.074, 14.726], [5.841, 0.674, 20.425], [7.711, 3.203, 18.847], [9.257, 4.841, 18.837], [0.684, 9.679, 23.004], [0.678, 0.544, 24.479], [9.435, 7.096, 24.124], [0.691, 8.948, 18.931], [7.682, 4.431, 23.021], [1.179, 8.414, 16.966], [4.18, 2.987, 24.54], [0.687, 8.242, 24.538], [6.459, 5.744, 17.316], [2.614, 8.063, 16.14], [0.541, 2.792, 16.259], [7.507, 7.182, 20.532], [2.373, 6.945, 14.847], [7.671, 4.628, 20.885], [10.714, 4.452, 16.823], [7.333, 9.25, 12.039], [4.356, 7.108, 20.325], [9.794, 9.561, 14.406], [6.126, 0.231, 15.339], [9.029, 5.128, 16.294], [7.762, 9.2, 17.071], [6.123, 4.602, 18.73], [0.755, 8.73, 13.908], [5.22, 9.41, 14.864], [1.454, 7.422, 13.711], [6.088, 8.12, 15.394], [7.659, 4.192, 16.77], [7.68, 8.088, 15.945], [9.504, 2.356, 19.015], [3.568, 9.45, 15.531], [8.621, 8.405, 14.678], [10.041, 10.165, 15.933], [2.52, 10.078, 18.837]]}, "run_times": ["melt and quench of 2 cells with the learned potential PET-MAD, 64 runs (169 atoms): 3,076 to 5,686 s each on 4 vCPUs (AMD EPYC, Intel Xeon).", "r²SCAN relaxation, 127 runs (169 atoms): 107 to 1,197 s each on 16 vCPUs (AMD EPYC, Intel Xeon).", "HSE06 single point, 4 runs (169 atoms): 589 to 665 s each on 16 vCPUs (AMD EPYC)."]}